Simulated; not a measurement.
{"formula": "Mg3N2", "space_group": "Ia-3", "property": "core-level shift in X-ray photoemission", "of": {"line": "Mg 2p", "reference": "magnesium, in space group 194"}, "method": {"name": "r²SCAN without spin–orbit coupling, with a core electron taken out of one atom in a supercell of 40 atoms, and the valence electrons relaxed (ΔSCF). Our own script subtracts the reference crystal's result", "program": "VASP 6.6.1, with our DFT code and pydefect 0.10.1 for a charged supercell's images", "known_error": "In our tests on 31 lines of mostly covalent crystals with a gap and no oxygen or halogen, it missed the measured shifts by 0.3 eV on average, usually too high, and by about 0.9 in diamond, AlN and ZnS, while in ionic oxides most shifts were about 1 eV too high."}, "notes": ["The hole leaves the supercell charged. The screening part includes a correction of +0.54 eV for its periodic images, with the electrons' permittivity of 4.9 that our DFT code gives in r²SCAN.", "Counted from the valence band's top, as the known error's measurements of such crystals are too, a shift tells as much of that top as of the atom's charge. Counted from the Fermi level, as most spectra are, the line would lie higher by up to that top's real distance from the conduction band. The top is r²SCAN's, whose error differs between kinds of state, so a small shift between two crystals with unlike tops may be the functional's.", "A positive shift is a higher binding energy than the reference's. The initial-state part is from the level's depth in the ground state, and the screening part is positive where the hole is screened less well than in the reference. Satellites, vibrations and surfaces are left out.", "The level's depth is from the crystal's own cell, and the screening part from two runs of the supercell with the same settings, with the hole and without. There the hole's atom is a species of its own, and the others may have softer PAW files.", "The reference was calculated at its measured structure.", "The remaining notes are on the crystal's structure and ground state.", "The gap in r²SCAN is typically 20 to 30% too narrow, by our tests."], "structure": {"cell": {"a": 9.932}, "sites": [["Mg", "48e", 0.0978, 0.139, 0.6322], ["N", "8a", 0, 0, 0], ["N", "24d", 0.2808, 0, 0.25]], "relaxed_in": "r²SCAN", "starting_structure": "a calculated one from the Materials Project"}, "values": {"binding_energy_from_the_valence_band_top_eV": 47.85, "binding_energy_shift_eV": -1.65, "initial_state_part_eV": -3.15, "screening_part_eV": 1.5, "counted_from": "the valence band's top", "reference_counted_from": "the Fermi level"}, "ground_state": {"method": "r²SCAN", "program": "our DFT code", "energy_above_hull_meV_per_atom": 0, "magnetic_order": "none"}, "run_times": {"this_property": ["Our DFT code, r²SCAN DFPT permittivity and Born charges with their ground state (40 atoms, 32 k-points, 432-point k-mesh for the field's response in a reduced basis): 4.8 min on 16 vCPUs (AMD EPYC).", "pydefect, image-charge correction: 2 s on 4 vCPUs (AMD EPYC).", "Its runs, timed or not, include those on its reference."]}}